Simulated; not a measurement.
{"formula": "La8Co4Au", "space_group": "C2/m", "property": "relaxed structure and formation energy", "method": {"name": "r²SCAN", "program": "dft", "known_error": "On alloys and other crystals with few anions or none in our tests, it missed measured formation enthalpies by 0.05 eV per atom and volumes by 1.5% on average. Its competing phases and elements may have used any of our builds. Put on one zero, their energies agreed within 0.13 meV per atom in nine of ten, but about one magnetic run in fifty ended in another state."}, "notes": ["A learned potential took the relaxation's first steps, and DFT finished it. No distortion of lower symmetry was looked for, except any that an order of spins or orbitals brings, so the crystal may be unstable against one.", "The values with spin–orbit coupling rest on a further run, with no atom moved. All the others leave it out.", "The hull is built from a list of measured and predicted phases of these elements, in the same method. Most of those were relaxed by a learned potential and then loosely by DFT, which in a few left the potential's cell as it was.", "In our tests the cohesive energies of 22 transition metals missed by 0.4 eV per atom on average, and a compound carries its elements' errors in proportion.", "The states at the Fermi level are averaged over about 0.1 eV.", "A label such as La1 counts that element's sites, in the structure's order.", "The formation energy is relative to double hcp La, ferromagnetic fcc Co (lower in r²SCAN than its usual form) and fcc Au.", "Our list of phases has no other structure of this formula, so none was compared.", "r²SCAN puts the magnetic metals Cr, Fe and Co too low in energy beside many of their compounds, so one that has been made can seem unstable, most of all where that element is among its competing phases. In our tests, the formation energies of CoSb, Co₂P, Zr₂Co, HfCo₂, FeGe, FeSi and Cr₃Si lay about 0.1 to 0.2 eV per atom above measured ones, but those of Pt's alloys with Cr or Fe (CrPt₃, FePt, FePt₃ and Fe₃Pt) lay about as far below."], "caution": "Some of these results are doubtful; see the notes after them.", "values": {"formation_energy_eV_per_atom": -0.086, "energy_above_hull_meV_per_atom": 108, "cohesive_energy_eV_per_atom": 4.22, "band_gap_eV": 0.0, "states_at_fermi_level_per_eV_per_atom": 0.75, "unenhanced_sommerfeld_coefficient_mJ_per_K2_per_mol_of_atoms": 1.76, "density_g_per_cm3": 6.74, "volume_Å3_per_atom": 29.25, "magnetic_order": "none", "formation_energy_with_spin_orbit_eV_per_atom": -0.09, "band_gap_with_spin_orbit_eV": 0.0, "states_at_fermi_level_with_spin_orbit_per_eV_per_atom": 0.74, "dimensions_of_bonding": 3, "is_polar": false, "nearest_neighbours_Å": {"La–Co": 2.34, "Co–Au": 2.75}, "neighbours": {"La1": "3 Co (1 at 2.34 and 2 at 3.29 Å) and 6 La at 3.54 to 4.00 Å", "La2": "3 Co (2 at 2.75 and 1 at 2.77 Å), 1 Au at 2.99 Å and 5 La (2 at 3.76, 2 at 3.92 and 1 at 4.00 Å)", "La3": "3 Co (1 at 2.51, 1 at 2.81 and 1 at 3.19 Å, the nearest two 104° apart), 1 Au at 3.17 Å and 5 La at 3.42 to 3.96 Å", "Co1": "6 La (2 at 2.51, 2 at 2.75 and 2 at 3.29 Å) and 1 Co at 2.76 Å", "Co2": "6 La (1 at 2.34, 3 at 2.77 to 2.81 and 2 at 3.19 Å) and 1 Au at 2.75 Å", "Au": "2 Co at 2.75 Å and 6 La (2 at 2.99 and 4 at 3.17 Å)"}, "lowest_mixture_of_other_formulas": [{"formula": "LaCo", "space_group": "P6_3/mmc", "share_of_atoms": 0.513, "formation_energy_eV_per_atom": -0.07, "structure_is_from": "our own calculations"}, {"formula": "La4Co", "space_group": "I4_1/amd", "share_of_atoms": 0.256, "formation_energy_eV_per_atom": -0.05, "structure_is_from": "Alexandria"}, {"formula": "La2Au", "space_group": "Pnma", "share_of_atoms": 0.231, "formation_energy_eV_per_atom": -0.632, "structure_is_from": "the Materials Project"}], "energy_above_that_mixture_meV_per_atom": 108}, "structure": {"cell": {"a": 13.302, "b": 8.258, "c": 8.787, "beta": 128}, "sites": [["La", "4i", 0.1714, 0, 0.1778], ["La", "4i", 0.2771, 0, 0.8393], ["La", "8j", 0.054, 0.2932, 0.3262], ["Co", "4g", 0, 0.3327, 0], ["Co", "4i", 0.1896, 0, 0.46], ["Au", "2c", 0, 0, 0.5]], "relaxed_in": "r²SCAN", "before_relaxation": {"source": "a calculated one from the Alexandria database", "space_group": "C2/m", "cell": {"a": 13.646, "b": 8.221, "c": 9.802, "beta": 133.54}, "sites": [["La", "4i", 0.1908, 0, 0.1668], ["La", "4i", 0.3106, 0, 0.8409], ["La", "8j", 0.0595, 0.2582, 0.3329], ["Co", "4g", 0, 0.2479, 0], ["Co", "4i", 0.2424, 0, 0.4976], ["Au", "2c", 0, 0, 0.5]]}}, "notes_on_the_results": {"notes": ["The crystal's relaxation moved far from the starting structure.", "No lower state came from starting with parallel or opposed spins."]}, "run_times": {"relaxation_and_ground_state": ["The learned potential PET-OMat, first guess at the structure, which DFT may not use (13 atoms): 10 s on 4 vCPUs (AMD EPYC).", "r²SCAN single point (13 atoms, 3×3×3 k-mesh, spin-polarised): 43 s on 4 vCPUs (AMD EPYC).", "r²SCAN single point, 16 runs: from 11 s (13 atoms, 128 k-points, light settings) to 4.4 min (26 atoms, 64 k-points, spin-polarised, light settings) on 16 vCPUs (AMD EPYC), summing to 21 min.", "r²SCAN relaxation, 2 runs (13 atoms): 19 s (108 k-points, 4 steps) and 89 s (96 k-points, 18 steps) on 16 vCPUs (AMD EPYC).", "r²SCAN single point with band energies (13 atoms, 5×5×5 k-mesh, bands at 179 k-points): 36 s on 16 vCPUs (AMD EPYC).", "r²SCAN single point with density of states (13 atoms, 60 k-points, 480-point k-mesh for the density of states): 21 s on 16 vCPUs (AMD EPYC).", "r²SCAN+SOC single point with density of states (13 atoms, 60 k-points, 480-point k-mesh for the density of states): 87 s on 16 vCPUs (AMD EPYC).", "Together these used 6.7 vCPU-hours."]}}